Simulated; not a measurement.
{"film": "TiSi2", "face": "C54-TiSi₂(131)", "precursor": "Ti(C6H6)2", "co_reactants": ["Si2Cl6", "H2"], "abbreviations": {"C6H6": "benzene, C6H6"}, "about": "A calculated cycle of thermal atomic layer deposition (ALD), in growth on one face of the film itself, so it says nothing of nucleation on another material. Its values are calculated, and use a measurement only where they say so. The precursor and the process may never have been tried, and volatility wasn't calculated. * marks an adsorbed species, (g) a gas and (s) a solid. Formulas show which atoms are joined, and no multiple bonds.", "caveat": "In rev-vdW-DF2's tests of this slab with Cl, CO and an adatom, a finer k-mesh than the energies' moved an energy of adsorption by up to 0.01 eV (0.8%), a wider cell (where the site was the same) by 0.008 eV (0.5%), and more held layers by 0.01 eV (0.7%), where the percentages are of those energies' mean size. By rev-vdW-DF2's static energies this ending would take up more Si even at the film's Si-poor limit, so a lone fragment here binds to a face that would probably be partly covered. The film is taken to be this form of the crystal, though it may grow in another, or be amorphous.", "series": ["Thermal ALD on C54-TiSi₂(131) with Si2Cl6 and then H2, in which the metal's precursor changes", "Thermal ALD on C54-TiSi₂(131) from Ti(C6H6)2, in which the co-reactant changes", "Thermal ALD from Ti(C6H6)2 and Si2Cl6 and then H2, in which the film or its face changes"], "conditions": "Ti(C6H6)2 at 10 Pa for 2 s, then Si2Cl6 at 100 Pa for 10 s, then H2 at 100 Pa for 10 s, each followed by 5 s in vacuum.", "method": {"slab": "The slab was cut from the crystal at rev-vdW-DF2's lattice (a = 4.805, b = 8.267, c = 8.541 Å), and is 7.5 Å thick, with its lowest 50% of atoms held and Si and Ti outermost. In rev-vdW-DF2 its surface energy is 10% above that of the lowest face that was tried, (111), at chemical potentials midway between those of the film's equilibria with its two neighbouring solids.", "dft": "Plane-wave PAW DFT in our DFT code. Each adsorbed fragment and each step was calculated alone on a slab about 11 to 14 Å wide. Learned potentials proposed poses and paths, and rev-vdW-DF2 gave the structures and the adsorbates' harmonic vibrations. r²SCAN+rVV10, optB88-vdW and RPBE are single points on those. optB88-vdW is close kin to rev-vdW-DF2, so their agreement shows little. RPBE has no dispersion, and can leave a molecule unbound on those structures, which acts as a false barrier to its landing, so its kinetics means little for bulky precursors.", "network": "The steps were listed by rule: the loss of each ligand, the scissions of small fragments, chosen transfers of H and of ligands, and the ways to volatile products. A step outside that list may be faster. A metal complex or silane that any of our cycles doses is taken only in the pose in which it lands, even where a step makes it on the face. Some have a form that is lower by 0.2 to about 2 eV, so such a step can be far too slow. A larger ligand breaks down only by the one or two routes that a rough search with the learned potential PET-MAD found easiest, and takes H in one order. That choice matters: for one Ru precursor, adding other cycles' carbon fragments cut the growth 7 to 600 times, and the precursor's own deposition thousands of times.", "rates": "Harmonic transition-state theory, on the adsorbates' own modes less a saddle's lowest, with those under 50 cm⁻¹ raised to that, and ideal gases with their full entropy. There's no tunnelling, and equivalent paths count once. Diffusion and a molecule's landing in its adsorbed state are assumed to have no barrier. An atom joins or leaves a solid, with no barrier, as a bare adatom. On a flat face a lone one usually lies well above the solid, so the last ligand may leave more easily at a real step or island. A metal atom can also do so with one of the face's O, as at a kink, and in a further run with one halogen. Either can give etching, which may or may not be real. Where DFT's layers of a compound film's own elements, or of Al or Zn, gather into islands, atoms also pass straight between those and the solids, which can speed etching as well as growth, though a step's values are a lone adatom's. Other atoms first have to leave theirs.", "simulation": "Our own mean-field rate equations, with 15 sites a nm² and nothing fitted to measurements, ran from the clean face for up to 100 cycles. Residues can go on building up for thousands, so even a growth that isn't marked as still changing may later fall, or stop. By-products never return, one with a metal, Si or B but no C or H leaves no faster than its vapour pressure in that functional allows (where it isn't also a reactant, and the calculated solids and 100 Pa of O2 can make it up; RPBE's is often many powers of ten above the others', and can give false etching), and the face keeps its structure. In a cycle, residues stay on top and block the face, and a solid that their chemical potentials favour is only noted. The precursor was also run by itself, on the steps that all its cycles on this face share, and once more with its metal's carbides, nitrides, oxides and phosphides free to grow and one atomic layer of the film within reach. Any carbon of its own can also become graphite, with no barrier, in a third such run, and in no other. In those three its own O, and its N except on a nitride, are crowded as its other fragments are. No other solid has a surface of its own, so the model can miss the growth of an oxide that ends a real window. The cycles ended sooner only where they repeated exactly, or were very slow to integrate. Any others are marked as still changing if their deposit varied by over 5% plus 0.005 atoms a nm² in the last 30, unless they swing. A swing's mean can depend on the time steps. The metal and each calculated compound of the film's two elements can grow, with no barrier to nucleation or to mixing, though a bare metal atom reaches a compound only through its pure solid, and one atomic layer of the earlier film can react in each cycle, or in the whole of a reactant's run by itself. Many windows rest on that depth. Si or B that nothing takes up stays adsorbed, so its dose limits itself by assumption. Bare foreign adatoms that are under 1e-20 a site name no solid, unless the face also holds islands of them, or bare carbon chains.", "crowding": "A fragment's binding weakens as in DFT's layers of it, or of one with the same two or more atoms other than H, and steeply beyond the densest, which a small cell can make too sharp for a large ligand. Any other, and NH3, is raised by the layer's spreading pressure times its van der Waals footprint, and if it's volatile by at most its binding. Any attraction in DFT's layers is left out, unless single atoms gather into islands. A gas with a calculated vapour pressure counts as volatile above 1e-4 Pa, a sharp switch that can itself start or stop the growth. Only this cycle's own layers lend their curves, so another cycle on this face may crowd the same fragment differently. A molecule that may lie on top of the layer takes almost no room, so one that evaporates slowly can pile up past a layer. A metal complex's saddle is raised as its reactants are, and any other by the mean of its two sides. There are no hydrogen bonds between unlike species, so NH3 and H2O are hindered too much. In 5678 of our rev-vdW-DF2 calculations of a fragment or a saddle in a layer of another, made after this rule was chosen, the mean rise was 0.52 eV, and 0.80 eV by this rule, whose mean error was 0.50 eV (77% of the rises' mean size). 40% of those layers were of O, CO, Cl or F, and 75% on pure metals. A full layer can jam, since a step's products need their whole size in it, which can give a false lack of growth. Growth can be very sensitive to those sizes: making one residue 7% smaller cut one cycle's a hundredfold, and giving fragments that differ only in H their own sizes, in place of one, moved some onsets by over 200 K, in several functionals alike. The model also assumes that H crowds only H, that bare metal atoms crowd only each other, that a co-reactant's own O, N, halogen, Si, B, Al or Zn species crowd only each other (but for O beside a halide or oxide precursor), and that all the rest crowd each other. In DFT's layers those groups do crowd each other. The assumption stands in for a real layer's defects and for reactions on top of it, so the groups' amounts can add up to more than a real face holds. One further run has a single group. Where a layer was calculated in two cells, and its lone fragment binds more strongly in the wider one than in the narrower, that gain is left out, as is any smaller repulsion."}, "checks_against_measurements": ["This model missed our pass mark against published processes (70% of each outcome right, and temperatures within 50 K, better than guessing their median and 75% in order). So did an earlier version, whose cases guided its changes. It ran at its own doses, on flat faces, and is fitted to no case, but wasn't built blind to any. Growth counted, self-limited or not, at any temperature that the paper tried, unless one foreign solid stayed favoured. The figures are rev-vdW-DF2's. Its new cases are too few for a pass. Of 6 processes that grew the metal, it grew it in 3, but all of those are just old cases with one more dose. In 6 that grew an oxide or a nitride, it grew no metal, but nothing else either. For 7 precursors, its temperatures of decomposition were a mean 219 K from the published ones (42% of the absolute temperature; +162 K with its sign), or 120 K (23%; +40 K) if their carbon can become graphite, against 85 K for guessing their median. Many of the published ones are only upper bounds, and one is disputed. On the old cases, which are no test of the changes, it grew the metal in 19 of the 24 that did (RPBE in 4, and rev-vdW-DF2 in 2 if every adsorbate crowds every other), and wrongly in 3 of the 11 that didn't. It was off by 78 K (16%; +58 K) in 18 lowest reported temperatures of growth, against 47 K for guessing, and by 267 K (50%; +255 K) in 8 of decomposition, or 126 K (24%; +37 K) with graphite, against 86 K. Temperatures outside 50 to 650 °C count as those ends, and without graphite 9 of the 15 precursors didn't decompose below 650 °C. Most of the processes that grew the metal burn the ligands of Ru, Rh or Ir, and none confirms the model's growth from a chloride, or of a silicide or an aluminide.", "The model also missed our pass mark on published processes for Co, Cu, Ni, Pt, W and four nitrides, with no silicide or aluminide among them. They were listed beforehand, but the model was then changed after runs on closely related cycles, and a few weren't calculated. In rev-vdW-DF2 it grew the metal in 13 of 15 that did (7 if every adsorbate crowds every other, and 4 in RPBE), though two of those were only a Cu precursor's own decomposition. The count stayed at 13 until more of nitrogen's steps were added, which made it 14, but that came after these results had been seen, so the gain is no test. It grew the metal in just 2 of 12 more that had been set aside as poorer tests. It grew a conducting nitride in 2 of 10 that did, and only from 450 °C. Of 28 that gave an oxide, another nitride or nothing, it wrongly grew the conductor in 11 (4 with that crowding), and nothing in 14. With O₂ or O₃ as the only co-reactant, all 12 processes of Co, Cu, Ni and W really gave oxides, but it gave the metal in 7. It was off by a mean 122 K (23% of the absolute temperature; +89 K with its sign) in 11 lowest reported temperatures of growth, most of all on the nitrides, against 79 K for guessing their median. In 11 temperatures of decomposition, many only bounds and none on Cu or Ni, it was off by 264 K (51%; +264 K), or 135 K (26%; +84 K) with graphite, against 66 K. Those figures count as 650 °C the 2 that didn't grow below that, and the 7 that didn't decompose (1 with graphite).", "Against the tabulated enthalpies of 26 whole reactions of 12 precursors (halides, carbonyls and RuO₄), for each molecule of precursor, the mean absolute error was 1.57 eV (47% of the mean size) in rev-vdW-DF2, 1.59 (47%) in r²SCAN+rVV10, 1.94 (57%) in optB88-vdW and 1.76 (52%) in RPBE. Every one was too far uphill in every method, so the methods' spread doesn't show this error. VASP repeated three of them in all but RPBE, and was a further 0.05 to 0.36 eV uphill (2% to 13% of the error). In rev-vdW-DF2, 93 differences between them of over 0.3 eV (5.1 on average) were 15% off, and 95% had the right sign. So rev-vdW-DF2 missed our pass mark (0.5 eV and 15%). For 3 that burn two precursors' ligands, the mean absolute error was 5.53 eV (8.9% of the mean size) in rev-vdW-DF2, 4.46 (7.1%) in r²SCAN+rVV10, 5.67 (9.1%) in optB88-vdW and 4.88 (7.8%) in RPBE. So rev-vdW-DF2 missed our pass mark (the same).", "Against 15 barriers of small molecules on Ru, Rh, Ir and NiAl, derived from measurements (three are those of functionals that match molecular beams, one of them RPBE), the mean absolute error was 0.41 eV (46% of the mean size) in rev-vdW-DF2, 0.50 (55%) in r²SCAN+rVV10, 0.35 (39%) in optB88-vdW and 0.16 (18%) in RPBE. On average rev-vdW-DF2 put the 7 from the gas 0.56 eV (77%) too low, the 5 splittings on the surface 0.29 eV (31%) too low and the 3 recombinations 0.28 eV (22%) too high. In rev-vdW-DF2, 29 differences between them of over 0.2 eV (0.87 on average) were 58% off, and 86% had the right sign. So rev-vdW-DF2 missed our pass mark (0.2 eV and 25%, with differences under 50% off and 85% right in sign). RPBE met it. Trends between faces are barely tested. No measured case had a halogen, a precursor or a large ligand, or was on Mo or a silicide.", "Against 9 binding energies of H, O and small molecules on Ru, Rh and Ir, derived from measurements, the mean absolute error was 0.33 eV (29% of the mean size) in rev-vdW-DF2, 0.49 (43%) in r²SCAN+rVV10, 0.33 (29%) in optB88-vdW and 0.29 (25%) in RPBE. In rev-vdW-DF2, all of them were too strong. RPBE's error is mostly that of NH₃ and two alkanes, which it binds too weakly or not at all. In rev-vdW-DF2, 7 differences between them of over 0.2 eV (0.61 on average) were 25% off, and 100% had the right sign. So rev-vdW-DF2 missed our pass mark (0.2 eV and 25%, with differences under 50% off and 85% right in sign). Trends between faces are barely tested. No measured case had a halogen, a precursor or a large ligand, or was on Mo or a compound."], "this_network": {"fragments": 71, "steps": {"with a saddle": 83, "with no saddle on their lowest proposed path": 1, "with an estimated top": 2, "dropped, since a fragment of theirs falls apart by itself": 2, "left out for want of a value": 2}, "layers": 13, "left_out": ["SiCl2SiCl3* → SiCl3* + SiCl2*", "SiCl* + H* → HCl* + Si*"]}, "how_steps_are_given": "Each functional's list is the reaction energy and the barrier (electronic, in eV), and log10 of the rate constant per second at 200, 300 and 400 °C. All are for the bare face, and count from reactants that lie apart, so crowding changes them. A rate is the constant times each reactant's coverage, and a landing's is for one site at its dose's pressure. The bonds and the prefactor are rev-vdW-DF2's, and the prefactor goes with the electronic barrier at 300 °C. The lists of fastest steps rank only scissions, chosen transfers and desorption, and not additions or most other reverse steps, which may be faster.", "cycle": {"simulation": "rev-vdW-DF2's at 350 °C", "outcome": "self-limited growth, off the film's composition, with solid TiC favoured", "its last cycle's balance for each Ti atom, to two figures, without traces but with side reactions, which an endless supply of gas can make huge": "Ti(C6H6)2(g) + 15 H2(g) → Ti(s) + 0.28 C6H6(g) + 0.15 C2H4(g) + 0.049 C2H2(g) + 9.9 CH4(g)", "route": "One closed route along that cycle's net flows, for one unit of Ti. Others run beside it, so its net reaction needn't be the balance. On balance this route takes up no Si2Cl6.", "net": {"reaction": "Ti(C6H6)2(g) + 18 H2(g) → Ti(s) + 12 CH4(g)", "electronic energy, and free energy at 200, 300 and 400 °C with each gas at 1 bar, in eV": {"rev-vdW-DF2": [-12.61, -6.59, -5.91, -5.17], "r²SCAN+rVV10": [-14.31, -8.29, -7.62, -6.88], "optB88-vdW": [-12.52, -6.5, -5.82, -5.08], "RPBE": [-14.44, -8.42, -7.75, -7.01]}, "agreement": "The functionals agree on the sign at 300 °C, where they differ by up to 1.93 eV, or 28% of its mean size.", "by_other_methods": {"about": "Enthalpy at 298 K, partly from measurement. The gases and the solid's free atoms are in each method, in Gaussians, with rev-vdW-DF2's vibrations. The atoms condense by their elements' measured enthalpies of sublimation (CRC Handbook, 2000), and a compound forms from its elements in rev-vdW-DF2. It has no spin–orbit coupling, whose lowering of a heavy atom would put deposition further downhill. No rate or simulation uses it. Against the tabulated enthalpies of 12 reductions of gaseous halides and oxides by H₂, the mean absolute error was 0.46 eV (20% of the mean size) in ωB97M-V, 0.55 (23%) in ωB97M(2) and 0.35 (15%) in CCSD(T). So ωB97M-V missed our pass mark (0.5 eV and 15%). On the 26 reactions by which the slabs' methods were checked, the mean absolute error was 0.72 eV (21% of the mean size) in ωB97M-V, 0.85 (25%) in ωB97M(2) and 0.32 (9.4%) in CCSD(T). On the 3 that burn ligands, the mean absolute error was 1.68 eV (2.7% of the mean size) in ωB97M-V, 1.68 (2.7%) in ωB97M(2) and 0.32 (2.1%) in CCSD(T) (on the 1 that gave a value). No scored case had Rh or Ir.", "enthalpy_at_25_°C_eV": {"CCSD(T)": -11.01, "ωB97M-V": -12.42, "ωB97M(2)": -11.6}}}, "doses": [{"dose": "Ti(C6H6)2", "sum": "Ti(C6H6)2(g) → Ti(s) + 2 CHCHCC* + 4 H2(g) + 2 C2*", "steps": [{"step": "Ti(C6H6)2(g) → Ti(C6H6)2*", "rev-vdW-DF2": [-1.41, 0.0, 3.8, 3.7, 3.7], "r²SCAN+rVV10": [-1.49, 0.0, 3.8, 3.7, 3.7], "optB88-vdW": [-1.49, 0.0, 3.8, 3.7, 3.7], "RPBE": [-0.2, 0.0, 1.4, 1.3, 1.2]}, {"step": "Ti(C6H6)2* → Ti(cyclo[CCHCHCHCHCH])(C6H6)* + H*", "rev-vdW-DF2": [-1.54, 0.54, 7.1, 7.9, 8.4], "r²SCAN+rVV10": [-1.58, 0.6, 6.5, 7.3, 7.9], "optB88-vdW": [-1.58, 0.59, 6.6, 7.4, 8.0], "RPBE": [-0.92, 1.11, 1.1, 2.9, 4.1], "bonds_at_the_saddle": "C–H 1.69 Å", "log10_prefactor": 12.6}, {"step": "Ti(cyclo[CCHCHCHCHCH])(C6H6)* → Ti(C6H6)* + cyclo[CCHCHCHCHCH]*", "rev-vdW-DF2": [-0.38, 0.76, 4.7, 6.1, 7.1], "r²SCAN+rVV10": [-0.36, 0.83, 4.0, 5.5, 6.6], "optB88-vdW": [-0.24, 0.8, 4.3, 5.8, 6.8], "RPBE": [-0.13, 0.69, 5.4, 6.7, 7.6], "bonds_at_the_saddle": "Ti–C 3.13 Å", "log10_prefactor": 12.8}, {"step": "Ti(C6H6)* → Ti(cyclo[CCHCHCHCHCH])* + H*", "rev-vdW-DF2": [0.29, 0.98, 3.7, 5.3, 6.5], "r²SCAN+rVV10": [0.31, 0.98, 3.7, 5.3, 6.4], "optB88-vdW": [0.42, 1.0, 3.5, 5.1, 6.3], "RPBE": [0.64, 1.06, 2.8, 4.6, 5.8], "bonds_at_the_saddle": "C–H 1.75 Å", "log10_prefactor": 13.9}, {"step": "Ti(cyclo[CCHCHCHCHCH])* → Ti* + cyclo[CCHCHCHCHCH]*", "rev-vdW-DF2": [0.74, 1.7, -4.6, -1.5, 0.7], "r²SCAN+rVV10": [0.84, 1.79, -5.6, -2.3, 0.1], "optB88-vdW": [0.66, 1.59, -3.4, -0.5, 1.6], "RPBE": [0.83, 1.79, -5.6, -2.3, 0.0], "bonds_at_the_saddle": "Ti–C 2.29 Å", "log10_prefactor": 13.5}, {"step": "cyclo[CCHCHCHCHCH]* → cyclo[CCCHCHCHCH]* + H*", "times": "2", "rev-vdW-DF2": [0.2, 0.87, 5.4, 6.8, 7.8], "r²SCAN+rVV10": [0.16, 0.9, 5.1, 6.5, 7.5], "optB88-vdW": [0.18, 0.95, 4.6, 6.1, 7.1], "RPBE": [0.31, 1.02, 3.9, 5.5, 6.7], "bonds_at_the_saddle": "C–H 1.62 Å", "log10_prefactor": 14.4}, {"step": "cyclo[CCCHCHCHCH]* → cyclo[CCCCHCHCH]* + H*", "times": "2", "rev-vdW-DF2": [0.73, 1.26, 1.4, 3.5, 5.0], "r²SCAN+rVV10": [0.75, 1.37, 0.3, 2.6, 4.2], "optB88-vdW": [0.72, 1.39, 0.0, 2.4, 4.0], "RPBE": [0.71, 1.44, -0.5, 1.9, 3.6], "bonds_at_the_saddle": "C–H 1.82 Å", "log10_prefactor": 14.6}, {"step": "cyclo[CCCCHCHCH]* → CCHCHCHCC*", "times": "2", "rev-vdW-DF2": [-0.16, 1.16, 1.1, 3.2, 4.6], "r²SCAN+rVV10": [-0.22, 1.26, 0.1, 2.3, 3.9], "optB88-vdW": [-0.13, 1.26, 0.1, 2.3, 3.9], "RPBE": [0.07, 1.43, -1.7, 0.8, 2.6], "bonds_at_the_saddle": "C–C 1.99 Å", "log10_prefactor": 13.4}, {"step": "CCHCHCHCC* → CCCHCHCC* + H*", "times": "2", "rev-vdW-DF2": [0.3, 1.45, -0.4, 2.0, 3.7], "r²SCAN+rVV10": [0.43, 1.57, -1.7, 0.9, 2.8], "optB88-vdW": [0.43, 1.52, -1.1, 1.4, 3.2], "RPBE": [0.36, 1.58, -1.7, 0.9, 2.7], "bonds_at_the_saddle": "C–H 1.55 Å", "log10_prefactor": 14.8}, {"step": "CCCHCHCC* → CHCHCC* + C2*", "times": "2", "rev-vdW-DF2": [0.14, 1.74, -4.9, -1.7, 0.5], "r²SCAN+rVV10": [0.08, 1.78, -5.4, -2.1, 0.2], "optB88-vdW": [0.1, 1.69, -4.5, -1.3, 0.9], "RPBE": [0.11, 1.74, -5.0, -1.8, 0.5], "bonds_at_the_saddle": "C–C 2.26 Å", "log10_prefactor": 13.6}, {"step": "2 H* → H2*", "times": "4", "rev-vdW-DF2": [0.09, 0.53, 7.7, 8.7, 9.4], "r²SCAN+rVV10": [0.08, 0.51, 8.0, 8.9, 9.5], "optB88-vdW": [0.07, 0.58, 7.2, 8.2, 9.0], "RPBE": [0.02, 0.5, 8.0, 8.9, 9.6], "bonds_at_the_saddle": "H–H 1.12 Å", "log10_prefactor": 13.3}, {"step": "H2* → H2(g)", "times": "4", "rev-vdW-DF2": [10.4, 10.9, 11.3], "r²SCAN+rVV10": [0.43, 0.43, 9.9, 10.5, 11.0], "optB88-vdW": [0.38, 0.38, 10.4, 11.0, 11.3], "RPBE": [0.17, 0.17, 12.7, 12.8, 12.9], "log10_prefactor": 14.3}, {"step": "Ti* → Ti(s)", "reaction_energy_eV": {"rev-vdW-DF2": -0.28, "r²SCAN+rVV10": -0.21, "optB88-vdW": -0.27, "RPBE": -0.27}}]}, {"dose": "H2", "sum": "2 CHCHCC* + 22 H2(g) + 2 C2* → 12 CH4(g)", "steps": [{"step": "CHCHCC* → C2H2* + C2*", "times": "2", "rev-vdW-DF2": [0.08, 1.79, -4.4, -1.2, 1.0], "r²SCAN+rVV10": [-0.08, 1.83, -4.8, -1.6, 0.7], "optB88-vdW": [0.08, 1.83, -4.9, -1.6, 0.7], "RPBE": [0.06, 1.88, -5.3, -2.0, 0.4], "bonds_at_the_saddle": "C–C 2.10 Å", "log10_prefactor": 14.5}, {"step": "H2(g) → H2*", "times": "22", "rev-vdW-DF2": [0.0, 5.8, 5.7, 5.7], "r²SCAN+rVV10": [-0.43, 0.0, 5.8, 5.7, 5.7], "optB88-vdW": [-0.38, 0.0, 5.8, 5.7, 5.7], "RPBE": [-0.17, 0.0, 5.8, 5.7, 5.7]}, {"step": "H2* → 2 H*", "times": "22", "rev-vdW-DF2": [-0.09, 0.43, 8.0, 8.7, 9.1], "r²SCAN+rVV10": [-0.08, 0.42, 8.2, 8.8, 9.2], "optB88-vdW": [-0.07, 0.51, 7.2, 8.0, 8.5], "RPBE": [-0.02, 0.48, 7.6, 8.3, 8.8], "bonds_at_the_saddle": "H–H 1.12 Å", "log10_prefactor": 12.5}, {"step": "C2H2* → 2 CH*", "times": "6", "rev-vdW-DF2": [-0.04, 1.14, 2.0, 4.0, 5.4], "r²SCAN+rVV10": [-0.25, 1.14, 2.0, 4.0, 5.4], "optB88-vdW": [-0.15, 1.13, 2.1, 4.0, 5.4], "RPBE": [0.13, 1.25, 0.9, 3.1, 4.6], "bonds_at_the_saddle": "C–C 2.20 Å", "log10_prefactor": 14.0}, {"step": "C2* + H* → CHC*", "times": "4", "rev-vdW-DF2": [-0.15, 0.78, 5.1, 6.6, 7.6], "r²SCAN+rVV10": [-0.16, 0.83, 4.6, 6.1, 7.2], "optB88-vdW": [-0.17, 0.81, 4.7, 6.2, 7.3], "RPBE": [-0.21, 0.79, 5.0, 6.5, 7.5], "bonds_at_the_saddle": "C–H 1.62 Å", "log10_prefactor": 13.4}, {"step": "CHC* + H* → CH2C*", "times": "4", "rev-vdW-DF2": [-0.49, 0.59, 6.8, 7.9, 8.7], "r²SCAN+rVV10": [-0.53, 0.59, 6.7, 7.9, 8.7], "optB88-vdW": [-0.55, 0.59, 6.8, 7.9, 8.7], "RPBE": [-0.68, 0.53, 7.4, 8.5, 9.2], "bonds_at_the_saddle": "C–H 1.72 Å", "log10_prefactor": 13.1}, {"step": "CH2C* + H* → CH2CH*", "times": "4", "rev-vdW-DF2": [-0.22, 0.53, 8.0, 8.9, 9.6], "r²SCAN+rVV10": [-0.28, 0.55, 7.8, 8.8, 9.5], "optB88-vdW": [-0.22, 0.58, 7.5, 8.5, 9.3], "RPBE": [-0.25, 0.54, 7.9, 8.9, 9.5], "bonds_at_the_saddle": "C–H 1.68 Å", "log10_prefactor": 13.6}, {"step": "CH2CH* → C2H2* + H*", "times": "4", "rev-vdW-DF2": [0.13, 0.69, 6.6, 7.7, 8.5], "r²SCAN+rVV10": [0.15, 0.69, 6.6, 7.7, 8.5], "optB88-vdW": [0.13, 0.73, 6.2, 7.3, 8.2], "RPBE": [0.15, 0.8, 5.4, 6.7, 7.6], "bonds_at_the_saddle": "C–H 1.49 Å", "log10_prefactor": 13.8}, {"step": "CH* + H* → CH2*", "times": "12", "rev-vdW-DF2": [-0.16, 0.63, 6.7, 7.8, 8.7], "r²SCAN+rVV10": [-0.13, 0.75, 5.5, 6.8, 7.8], "optB88-vdW": [-0.1, 0.73, 5.7, 7.0, 8.0], "RPBE": [-0.25, 0.57, 7.4, 8.4, 9.2], "bonds_at_the_saddle": "C–H 1.66 Å", "log10_prefactor": 13.4}, {"step": "CH2* + H* → CH3*", "times": "12", "rev-vdW-DF2": [-0.02, 0.78, 4.4, 5.9, 6.9], "r²SCAN+rVV10": [-0.04, 0.8, 4.1, 5.7, 6.7], "optB88-vdW": [-0.06, 0.77, 4.5, 5.9, 7.0], "RPBE": [-0.19, 0.7, 5.2, 6.6, 7.5], "bonds_at_the_saddle": "C–H 1.67 Å", "log10_prefactor": 12.7}, {"step": "CH3* + H* → CH4*", "times": "12", "rev-vdW-DF2": [-0.33, 0.63, 7.4, 8.5, 9.3], "r²SCAN+rVV10": [-0.35, 0.66, 7.1, 8.3, 9.1], "optB88-vdW": [-0.35, 0.63, 7.4, 8.5, 9.4], "RPBE": [-0.51, 0.54, 8.4, 9.3, 10.0], "bonds_at_the_saddle": "C–H 1.75 Å", "log10_prefactor": 14.1}, {"step": "CH4* → CH4(g)", "times": "12", "rev-vdW-DF2": [0.44, 0.44, 9.9, 10.6, 11.0], "r²SCAN+rVV10": [0.51, 0.51, 9.2, 10.0, 10.5], "optB88-vdW": [0.46, 0.46, 9.8, 10.4, 10.9], "RPBE": [0.04, 0.04, 13.0, 13.1, 13.1], "log10_prefactor": 14.5}]}]}, "competing_reactions": {"fastest_steps_of_each_reactant_and_ligand": {"Ti(C6H6)2*": [{"step": "Ti(C6H6)2* → Ti(cyclo[CCHCHCHCHCH])(C6H6)* + H*", "values": "as above"}, {"step": "Ti(C6H6)2* → Ti(C6H6)* + C6H6*", "rev-vdW-DF2": [-2.03, 0.56, 6.2, 7.1, 7.8], "r²SCAN+rVV10": [-2.06, 0.59, 5.9, 6.9, 7.6], "optB88-vdW": [-1.97, 0.55, 6.3, 7.2, 7.9], "RPBE": [-1.34, 1.08, 0.6, 2.6, 3.9], "bonds_at_the_saddle": "Ti–C 2.32 Å", "log10_prefactor": 12.0}, {"step": "Ti(C6H6)2* → Ti(C6H6)2(g)", "rev-vdW-DF2": [1.41, 1.41, 2.4, 4.8, 6.5], "r²SCAN+rVV10": [1.49, 1.49, 1.6, 4.2, 6.0], "optB88-vdW": [1.49, 1.49, 1.6, 4.2, 5.9], "RPBE": [0.2, 0.2, 13.0, 13.1, 13.1], "log10_prefactor": 17.3}], "Si2Cl6*": [{"step": "Si2Cl6* → SiCl2SiCl3* + Cl*", "rev-vdW-DF2": [-2.63, 0.12, 11.2, 11.4, 11.6], "r²SCAN+rVV10": [-2.55, 0.19, 10.5, 10.8, 11.0], "optB88-vdW": [-2.6, 0.12, 11.2, 11.4, 11.6], "RPBE": [-2.32, 0.27, 9.6, 10.1, 10.5], "bonds_at_the_saddle": "Si–Cl 2.07 Å", "log10_prefactor": 12.5}, {"step": "Si2Cl6* → 2 SiCl3*", "note": "Its top isn't a converged saddle, but is held where a learned potential's was.", "rev-vdW-DF2": [-3.04, 8.8, 9.5, 10.0], "r²SCAN+rVV10": [-2.84, 0.52, 7.4, 8.3, 9.0], "optB88-vdW": [-2.87, 0.44, 8.2, 9.0, 9.6], "RPBE": [-2.45, 0.77, 4.7, 6.1, 7.1], "log10_prefactor": 12.9}, {"step": "Si2Cl6* → Si2Cl6(g)", "rev-vdW-DF2": [1.16, 1.16, 5.4, 7.4, 8.7], "r²SCAN+rVV10": [1.21, 1.21, 4.9, 6.9, 8.3], "optB88-vdW": [1.3, 1.3, 4.0, 6.2, 7.7], "RPBE": [-0.22, 0.0, 13.0, 13.1, 13.1], "log10_prefactor": 17.6}], "H2*": [{"step": "H2* → H2(g)", "values": "as above"}, {"step": "H2* → 2 H*", "values": "as above"}], "C6H6*": [{"step": "C6H6* → C6H6(g)", "rev-vdW-DF2": [1.46, 1.46, 2.0, 4.5, 6.3], "r²SCAN+rVV10": [1.47, 1.47, 1.9, 4.4, 6.2], "optB88-vdW": [1.42, 1.42, 2.4, 4.9, 6.6], "RPBE": [0.1, 0.1, 13.0, 13.1, 13.1], "log10_prefactor": 17.4}, {"step": "C6H6* → cyclo[CCHCHCHCHCH]* + H*", "rev-vdW-DF2": [0.11, 1.37, -0.1, 2.1, 3.7], "r²SCAN+rVV10": [0.12, 1.45, -0.9, 1.5, 3.2], "optB88-vdW": [0.15, 1.47, -1.2, 1.3, 3.0], "RPBE": [0.29, 1.57, -2.2, 0.4, 2.3], "bonds_at_the_saddle": "C–H 1.67 Å", "log10_prefactor": 14.2}]}, "the_precursor_alone": {"about": "One dose and purge of the precursor on the clean face at 400 °C, in rev-vdW-DF2's simulation.", "gases_given_off_less_taken_up_per_nm2": {"H2(g)": 6.0, "Ti(C6H6)2(g)": -1.6, "C6H6(g)": 0.32, "C2H2(g)": 0.07}, "left_on_each_nm2": {"C2*": 3.3, "Si*": 3.1, "CHCHCC*": 1.9, "CCCHCHCC*": 0.35, "CCHC*": 0.11}, "one_of_its_routes": "TiSi2(s) + Ti(C6H6)2(g) → 2 TiSi(s) + 2 CCCHCHCC* + 4 H2(g)", "steps": [{"step": "Ti(C6H6)2(g) → Ti(C6H6)2*", "values": "as above"}, {"step": "Ti(C6H6)2* → Ti(cyclo[CCHCHCHCHCH])(C6H6)* + H*", "values": "as above"}, {"step": "Ti(cyclo[CCHCHCHCHCH])(C6H6)* → Ti(C6H6)* + cyclo[CCHCHCHCHCH]*", "values": "as above"}, {"step": "Ti(C6H6)* → Ti(cyclo[CCHCHCHCHCH])* + H*", "values": "as above"}, {"step": "Ti(cyclo[CCHCHCHCHCH])* → Ti* + cyclo[CCHCHCHCHCH]*", "values": "as above"}, {"step": "cyclo[CCHCHCHCHCH]* → cyclo[CCCHCHCHCH]* + H*", "times": "2", "values": "as above"}, {"step": "cyclo[CCCHCHCHCH]* → cyclo[CCCCHCHCH]* + H*", "times": "2", "values": "as above"}, {"step": "cyclo[CCCCHCHCH]* → CCHCHCHCC*", "times": "2", "values": "as above"}, {"step": "CCHCHCHCC* → CCCHCHCC* + H*", "times": "2", "values": "as above"}, {"step": "2 H* → H2*", "times": "4", "values": "as above"}, {"step": "H2* → H2(g)", "times": "4", "values": "as above"}, {"step": "Ti* → Ti(s)", "values": "as above"}, {"step": "TiSi2(s) → TiSi(s) + Si*", "times": "2", "reaction_energy_eV": {"rev-vdW-DF2": -0.51, "r²SCAN+rVV10": -0.6, "optB88-vdW": -0.61, "RPBE": -0.53}}, {"step": "1/2 Ti(s) + Si* → 1/2 TiSi2(s)", "times": "2", "reaction_energy_eV": {"rev-vdW-DF2": -0.21, "r²SCAN+rVV10": -0.22, "optB88-vdW": -0.13, "RPBE": -0.18}}]}, "by_thermodynamics": {"about": "Each reactant's most favourable overall reaction by itself or with the film, whatever its rate, among the calculated solids and this network's gases, by rev-vdW-DF2's free energy at 300 °C.", "Ti(C6H6)2": {"reaction": "11/3 TiSi2(s) + Ti(C6H6)2(g) → 22/3 SiC(s) + 14/3 TiC(s) + 6 H2(g)", "electronic energy, and free energy at 200, 300 and 400 °C with each gas at 1 bar, in eV": {"rev-vdW-DF2": [-7.34, -10.82, -11.26, -11.71], "r²SCAN+rVV10": [-8.46, -11.94, -12.38, -12.83], "optB88-vdW": [-8.57, -12.06, -12.5, -12.94], "RPBE": [-3.39, -6.87, -7.31, -7.76]}, "agreement": "The functionals agree on the sign at 300 °C, where they differ by up to 5.19 eV, or 48% of its mean size."}, "Si2Cl6": {"reaction": "3/2 TiSi2(s) + Si2Cl6(g) → 5 Si(s) + 3/2 TiCl4(g)", "electronic energy, and free energy at 200, 300 and 400 °C with each gas at 1 bar, in eV": {"rev-vdW-DF2": [-0.51, -0.89, -0.96, -1.03], "r²SCAN+rVV10": [-0.49, -0.87, -0.95, -1.02], "optB88-vdW": [-1.12, -1.5, -1.57, -1.64], "RPBE": [-0.65, -1.03, -1.1, -1.17]}, "agreement": "The functionals agree on the sign at 300 °C, where they differ by up to 0.62 eV, or 54% of its mean size."}, "H2": "none"}, "decomposition_in_the_gas": {"method": "Single points in Gaussian bases in our DFT code, on PBE0-D3(BJ) structures, for the single steps that a search with the learned potential OrbMol-v2 found likeliest. Saddles have transition-state theory's rates, and bonds that break without one a ceiling, from rejoining at every collision. The rates are for 10 Pa of the vapour in 100 Pa of N2, and are forward ones alone, so less is lost where the products rejoin. Surfaces, chains and routes of several steps aren't counted, and can be far faster. Against 5 measured rates of silanes' and aluminium alkyls' eliminations at high pressure, the rates were off by a mean factor of 18.1 in ωB97M-V, 19.8 in PBE0-D3(BJ) and 86.0 in r²SCAN-D4. As free-energy barriers, in ωB97M-V, 8 differences between them of over 0.2 eV (0.68 on average) were 29% off, and 100% had the right sign. So ωB97M-V missed our pass mark (tenfold, with differences under 50% off and 85% right in sign). No transition metal's rate was checked, nor the slowing at low pressure. These rates aren't in the simulation.", "Ti(C6H6)2": {"fastest_at_400_°C": "Ti(C6H6)2 → Ti(C6H6) + C6H6", "doubts": ["Some of these results are doubtful; see the notes after them."], "log10 of a ceiling on the calculated channels' forward rate per second at 200, 300 and 400 °C": {"ωB97M-V": [-10.7, -5.3, -1.5], "PBE0-D3(BJ)": [-13.1, -7.3, -3.2], "r²SCAN-D4": [-14.2, -8.2, -4.0], "ωB97M(2)": [-18.5, -11.7, -7.0], "CCSD(T)": [-18.9, -12.1, -7.3]}, "notes_on_the_results": {"doubts": ["The fastest channel, Ti(C6H6)2 → Ti(C6H6) + C6H6, needs a change of spin, so its real rate may be lower by many powers of ten.", "ωB97M-V's energy of Ti(C6H6)2 → Ti(C6H6) + C6H6 is 75 kJ/mol below CCSD(T)'s 360 (both electronic), so the main value is unsure.", "The energy of Ti(C6H6)2 → Ti(C6H6) + C6H6 by ωB97M(2) lies 39 kJ/mol outside the other functionals' 286 to 318 (all electronic). Either side may be wrong."]}}, "Si2Cl6": {"fastest_at_400_°C": "Si2Cl6 → SiCl4 + SiCl2", "log10 of the calculated channels' forward rate per second at 200, 300 and 400 °C": {"ωB97M-V": [-7.2, -3.5, -1.0], "PBE0-D3(BJ)": [-7.7, -3.9, -1.3], "r²SCAN-D4": [-7.7, -4.0, -1.3], "ωB97M(2)": [-8.3, -4.4, -1.7], "CCSD(T)": [-8.8, -4.8, -2.1]}}, "H2": {"fastest_at_400_°C": "H2 → 2 H", "log10 of a ceiling on the calculated channels' forward rate per second at 200, 300 and 400 °C": {"ωB97M-V": [-39.8, -31.6, -25.8], "PBE0-D3(BJ)": [-38.0, -30.1, -24.5], "r²SCAN-D4": [-39.4, -31.3, -25.6], "ωB97M(2)": [-39.8, -31.6, -25.8], "CCSD(T)": [-40.2, -31.9, -26.1]}}}}, "simulated_growth": {"about": "Simulated every 25 °C. Growth is the metal's atoms a nm² in the last cycle, and counts from 0.15. It's unlimited, as in chemical vapour deposition, if it's over 30 or if a dose of the precursor by itself still deposits over a quarter as much after 200 to 1,900 s of it, on the shared steps, which lack any traps or routes that this cycle's add. That deposit may then still be changing, by tenfold or more. What one reactant deposits otherwise is named at about that share, and etching is a net loss of the metal. Such rates assume an endless supply of gas. Self-limited growth needn't be saturated, since the cycle may clear the residues that stop a reactant by itself. A window is where growth is self-limited, the metal's share of the deposit is within 9 at.% of the film's, the precursor doesn't go on depositing with its residues, and no foreign solid is named. One is named only if it's favoured at the end of every dose (in unlimited growth, of the precursor's), among the elements and the incomplete set of compounds, nearly all binary, that were calculated. The face also has to hold over one atom a nm² of each of its foreign elements, even if only in whole ligands, so a solid may be favoured within a window too. Of several, the one that gains most for each of its atoms is named, though another may be more stable. All four functionals put every checked deposition from a halide, a carbonyl or RuO4 too far uphill, by about half of its enthalpy's mean size, so a lack of growth, or etching, may be false even where they agree.", "doubt": "The precursor's carbon has no sink in the model's main runs, so any that stays shuts the face, and limits the growth by assumption. A lack of deposition by the precursor alone, or a window's upper end, is therefore no sign that it's stable. In the other limit, if its carbon can also become graphite with no barrier, which may be too easy, the precursor alone first goes on depositing at 325 °C in rev-vdW-DF2. Only bare C atoms and chains become graphite, so any other fragments can jam the face, and delay that by over 100 K. ", "rev-vdW-DF2": {"outcomes": {"50 °C": "no growth of TiSi2", "75 to 275 °C": "no growth of TiSi2, with solid TiC favoured", "300 to 350 °C": "self-limited growth, off the film's composition, with solid TiC favoured", "375 to 425 °C": "self-limited growth, off the film's composition", "450 to 650 °C": "self-limited growth, off the film's composition, with solid TiC favoured"}, "°C": [100, 150, 200, 250, 300, 350, 400], "Ti in a cycle": [0, 0, 0, 0.055, 0.18, 1.4, 1.6], "Si in a cycle": [0, 0, 0.0058, 0, 0, 0, 0], "Ti from the precursor alone, with no sink for its carbon": [0, 0, 0, 0.01, 0, 0, 0], "Ti from the precursor alone, if its residues can form solids, and its carbon graphite, with no barrier": [0, 0, 0, 0.011, 0.0072, 1.5, 2.9], "still_changing_in_the_last_cycle": "250 to 275 °C", "earlier_cycles_that_did_grow_where_the_last_doesn't,_if_ten_or_more": {"275 °C": 23}, "C left in broken ligands by its first dose": [12, 16, 17, 17, 17, 17, 17], "at_275_°C_where_the_cycles_give_no_growth": {"left_on_each_nm2": {"CHCHCC*": 2.9, "SiCl2SiCl3*": 1.9, "Ti(cyclo[CCHCHCHCHCH])*": 0.82, "TiCl2*": 0.52}, "most_limiting_step": "Ti(C6H6)* → Ti* + C6H6*, in the dose and purge of H2. Made ten times faster both ways, it raises the growth a few cycles later from 0.0021 to 0.024, the most of 3 tried that pile up no residue. Over the last 20 of 200 more cycles the mean growth is 0.18 with that haste, and 0.029 without. It makes a bare adatom, which real growth may not need."}}, "r²SCAN+rVV10": {"outcomes": {"50 to 75 °C": "no growth of TiSi2", "100 to 250 °C": "no growth of TiSi2, with solid SiC favoured", "275 to 300 °C": "no growth of TiSi2, with solid TiC favoured", "325 to 375 °C": "self-limited growth, off the film's composition, with solid TiC favoured", "400 to 650 °C": "self-limited growth, off the film's composition"}, "°C": [100, 150, 200, 250, 300, 350, 400], "Ti in a cycle": [0, 0, 0, 0.017, 0.058, 0.86, 1.5], "Si in a cycle": [0, 0, 0, 0.009, 0, 0, 0], "Ti from the precursor alone, with no sink for its carbon": [0, 0, 0, 0, 0.018, 0, 0], "Ti from the precursor alone, if its residues can form solids, and its carbon graphite, with no barrier": [0, 0, 0, 0, 0.029, 0.26, 2.5], "still_changing_in_the_last_cycle": "275 to 300 °C", "earlier_cycles_that_did_grow_where_the_last_doesn't,_if_ten_or_more": {"300 °C": 43}, "C left in broken ligands by its first dose": [12, 17, 17, 17, 17, 17, 17], "at_300_°C_where_the_cycles_give_no_growth": {"left_on_each_nm2": {"Ti(cyclo[CCHCHCHCHCH])*": 2.2, "SiCl2SiCl3*": 2.0, "Ti*": 1.6, "CHCHCC*": 0.81}, "most_limiting_step": "Ti(C6H6)* → Ti* + C6H6*, in the dose and purge of H2. Made ten times faster both ways, it raises the growth a few cycles later from 0.063 to 0.19, the most of 27 tried that pile up no residue. Over the last 20 of 200 more cycles the mean growth is 0.21 with that haste, and 0.071 without. It makes a bare adatom, which real growth may not need."}}, "optB88-vdW": {"outcomes": {"50 °C": "no growth of TiSi2", "75 to 200 °C": "no growth of TiSi2, with solid SiC favoured", "225 to 275 °C": "no growth of TiSi2, with solid TiC favoured", "300 to 325 °C": "self-limited growth, off the film's composition, with solid TiC favoured", "350 to 450 °C": "self-limited growth, off the film's composition", "475 to 650 °C": "self-limited growth, off the film's composition, with solid TiC favoured"}, "°C": [100, 150, 200, 250, 300, 350, 400], "Ti in a cycle": [0, 0, 0.013, 0.079, 0.54, 1.6, 1.8], "Si in a cycle": [0, 0, 0.0065, 0, 0, 0, 0], "Ti from the precursor alone, with no sink for its carbon": [0, 0, 0, 0.0064, 0, 0, 0], "Ti from the precursor alone, if its residues can form solids, and its carbon graphite, with no barrier": [0, 0, 0, 0.012, 0, 1.4, 3.1], "still_changing_in_the_last_cycle": "225 °C", "earlier_cycles_that_did_grow_where_the_last_doesn't,_if_ten_or_more": {"250 °C": 28, "275 °C": 22}, "C left in broken ligands by its first dose": [10, 12, 15, 17, 16, 16, 16], "at_275_°C_where_the_cycles_give_no_growth": {"left_on_each_nm2": {"CHCHCC*": 3.4, "SiCl2SiCl3*": 1.6, "Ti*": 1.1, "TiCl2*": 0.92}, "most_limiting_step": "CHCHCC* → C2H2* + C2*, in the dose and purge of H2. Its barrier on the bare face is 1.83 eV. Made ten times faster both ways, it raises the growth a few cycles later from 0.14 to 0.4, the most of 21 tried that pile up no residue. Over the last 20 of 200 more cycles the mean growth is 0.54 with that haste, and 0.14 without."}}, "RPBE": {"outcomes": {"50 to 650 °C": "no growth of TiSi2"}, "°C": [100, 150, 200, 250, 300, 350, 400], "Ti in a cycle": [0, 0, 0, 0, 0, 0, 0], "Si in a cycle": [0, 0, 0, 0, 0, 0, 0], "Ti from the precursor alone, with no sink for its carbon": [0, 0, 0, 0, 0, 0, 0], "Ti from the precursor alone, if its residues can form solids, and its carbon graphite, with no barrier": [0, 0, 0, 0, 0, 0, 0], "C left in broken ligands by its first dose": [0, 0, 0, 0, 0, 0, 0], "at_400_°C_where_the_cycles_give_no_growth": {"left_on_each_nm2": {"Si*": 3.3}, "most_limiting_step": "Ti(C6H6)2* → Ti(cyclo[CCHCHCHCHCH])(C6H6)* + H*, in the dose and purge of Ti(C6H6)2. Its barrier on the bare face is 1.11 eV. Made ten times faster both ways, it raises the growth a few cycles later from 7.8e-07 to 5.3e-06, the most of 28 tried that pile up no residue. Over the last 20 of 200 more cycles the mean growth is 5.3e-06 with that haste, and 7.8e-07 without."}}, "rev-vdW-DF2, if every adsorbate crowds every other": {"50 °C": "no growth of TiSi2", "75 to 100 °C": "no growth of TiSi2, with solid SiC favoured", "125 to 175 °C": "no growth of TiSi2, with solid TiC favoured", "200 °C": "no growth of TiSi2, with solid C favoured", "225 to 300 °C": "no growth of TiSi2, with solid TiC favoured", "325 to 650 °C": "self-limited growth, off the film's composition, with solid TiC favoured"}, "rev-vdW-DF2, if a metal atom can join or leave the film with one halogen, as at a kink": {"50 °C": "no growth of TiSi2", "75 to 150 °C": "no growth of TiSi2, with solid TiC favoured", "175 to 200 °C": "no growth of TiSi2, with solid SiC favoured", "225 to 275 °C": "no growth of TiSi2, with solid TiC favoured", "300 to 350 °C": "self-limited growth, off the film's composition, with solid TiC favoured", "375 to 425 °C": "self-limited growth, off the film's composition", "450 to 650 °C": "self-limited growth, off the film's composition, with solid TiC favoured"}}, "one_simulated_cycle": {"about": "Cycle 100 of rev-vdW-DF2's simulation at 350 °C, on each nm². Only the largest amounts are given.", "doses": [{"dose": "Ti(C6H6)2", "gases_given_off_less_taken_up": {"H2(g)": 3.9, "Ti(C6H6)2(g)": -1.4, "C6H6(g)": 0.24}, "left_after_its_purge": {"Ti*": 1.9, "C2*": 1.8, "TiCl2*": 1.6, "CHCHCC*": 1.5, "SiCl2SiCl3*": 1.2, "Ti(cyclo[CCHCHCHCHCH])*": 0.96}, "change_in_solids": {"Ti(s)": 0.49}}, {"dose": "Si2Cl6", "gases_given_off_less_taken_up": {"H2(g)": 1.0, "Ti(C6H6)2(g)": 0.021, "C2H2(g)": 0.0077}, "left_after_its_purge": {"C2*": 2.5, "CHCHCC*": 2.1, "Ti*": 1.9, "TiCl2*": 1.6, "SiCl2SiCl3*": 1.2, "CCCHCHCC*": 0.28}, "change_in_solids": {"Ti(s)": 0.7}}, {"dose": "H2", "gases_given_off_less_taken_up": {"H2(g)": -26, "CH4(g)": 14, "C2H4(g)": 0.21, "C6H6(g)": 0.15, "C2H2(g)": 0.061, "Ti(C6H6)2(g)": 0.0099}, "left_after_its_purge": {"Ti*": 1.9, "TiCl2*": 1.6, "SiCl2SiCl3*": 1.2, "C2*": 0.36, "CCCHCHCC*": 0.056}, "change_in_solids": {"Ti(s)": 0.22}}]}, "simulated_window_up_to_400_°C": {"rev-vdW-DF2": "none", "r²SCAN+rVV10": "none", "optB88-vdW": "none", "RPBE": "none", "agreement": "No functional has one.", "rev-vdW-DF2, if every adsorbate crowds every other": "none", "rev-vdW-DF2, if the steps whose tops weren't found have no barrier": "none", "rev-vdW-DF2, if a metal atom can join or leave the film with one halogen, as at a kink": "none", "self-limited growth, without the window's other conditions": {"rev-vdW-DF2": "300 to 400 °C", "r²SCAN+rVV10": "325 to 400 °C", "optB88-vdW": "300 to 400 °C", "RPBE": "none"}}}